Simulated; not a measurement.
{"material": "amorphous Ge₃₈Se₅₄S₈", "family": "infrared chalcogenide glasses", "design": {"base": "Se", "second": "S", "second_percent": 8, "third": "Ge", "third_percent": 38, "fourth": null, "fourth_percent": 0}, "nominal_atomic_percent": {"Ge": 38.0, "S": 8.0, "Se": 54.0}, "method": "One cell of this glass, which learned potentials quenched from the melt and DFT then relaxed. One cell's values scatter about the glass's. The melts were cooled under a load, which was chosen to bring six trial glasses near their measured densities. So fast a quench leaves more disorder than a real glass has, and the composition may really crystallise or unmix. VASP then calculated the cells in r²SCAN+rVV10 at one k-point, without spin. A cell counts as relaxed if no force is over 0.15 eV/Å. A learned potential proposes how the ions follow a strain or a field, and directions in which it slides are pinned. That can leave one cell's modulus a fifth too high. The moduli are Voigt's averages, an upper bound. Neighbours are counted within 0.4 Å of the sum of their covalent radii but not across four-membered rings, and their means are over the atoms. The mean bond length averages each kind of bond's median. The formation energy is from the elements' crystals and molecules, whose runs had their own cutoff and k-meshes, with no correction. The electrons' responses are plain r²SCAN's. The spectrum is of independent electrons on a finer mesh, with the empty bands raised by HSE06's shift. Tauc's line is fitted where α is 100,000 to 400,000 per cm. The index is at 1550 nm, from that spectrum alone. The index leaves out the defects' absorption, below the Tauc gap or under 0.25 eV in r²SCAN. A nearly gapless cell's index can be a fifth from the others'.", "check_against_measurements": {"summary": "Against measurements on chalcogenide films and glasses, this method's mean error, and its root-mean-square error in a change, were: density 3% low and 4% (32 cases, and 1 with no value); Young's modulus 14% low and 20% (32 cases); index 7% high and 11% (18 cases); dielectric constant κ 4% high and 24% (8 cases, and 2 with no value); Tauc gap 22% low and 29% (27 cases). Over amorphous materials of all sorts, they were 1% high and 2% for 50 bond lengths, and 1% high and 13% for 53 coordination numbers. Between like materials the Tauc gap did no better than predicting no change. There were too few cases to judge dielectric constant κ. No formation energy or thermal conductivity was compared.", "properties": {"density": {"bar": "met", "least_change_taken_as_resolved": "10%"}, "Young's modulus": {"bar": "missed, with an error in a change of 20%, against a bar of 13% and 44% for predicting no change", "least_change_taken_as_resolved": "22%"}, "refractive index": {"bar": "missed, with an error in a change of 11%, against a bar of 3.5% and 22% for predicting no change", "least_change_taken_as_resolved": "13%"}, "mean bond length": {"bar": "missed, with an error in a change of 2.7% among films, against a bar of 2% and 22% for predicting no change", "least_change_taken_as_resolved": "4%"}, "mean coordination number": {"bar": "missed, with an error in a change of 13% (15% among films), against a bar of 10% and 69% for predicting no change", "least_change_taken_as_resolved": "17%"}}, "failed": {"Tauc gap, between like materials": "an error in a change of 29%, against a bar of 9% and 24% for predicting no change"}}, "atoms_in_the_cell": {"Ge": 38, "S": 8, "Se": 54}, "density_g_per_cm3": 4.175, "youngs_modulus_gpa": 22.364, "mean_coordination": 2.74, "mean_bond_length_angstrom": 2.381, "formation_energy_ev_per_atom": -0.202, "static_dielectric_constant": 10.519, "refractive_index": 2.598, "tauc_gap_ev": 1.468, "bulk_modulus_gpa": 15.091, "shear_modulus_gpa": 8.924, "electronic_dielectric_constant": 6.544, "hse06_gap_between_levels_at_gamma_ev": 1.523, "failures": [], "structure_from_the_learned_potential": {"cubic_cell_side_angstrom": 14.255, "positions_angstrom": {"Ge": [[3.634, 1.645, 7.718], [6.894, 2.118, 9.353], [4.834, 6.088, 12.796], [3.046, 13.882, 6.25], [8.485, 7.389, 5.662], [0.579, 7.587, 3.782], [11.123, 4.328, 0.308], [12.423, 12.088, 0.333], [3.232, 2.37, 3.603], [2.095, 8.198, 8.436], [1.54, 7.023, 11.907], [5.405, 0.617, 12.876], [1.976, 10.437, 5.721], [9.201, 4.47, 10.977], [3.462, 11.701, 12.262], [0.306, 10.213, 10.748], [10.419, 1.578, 2.799], [6.632, 10.246, 1.79], [12.351, 9.599, 2.513], [4.181, 12.405, 3.73], [8.174, 9.96, 8.267], [11.169, 13.039, 3.821], [4.479, 3.178, 0.402], [13.247, 3.496, 11.782], [11.737, 6.081, 5.583], [8.208, 11.582, 4.573], [10.761, 1.698, 10.977], [2.82, 5.399, 5.709], [2.666, 4.62, 9.424], [10.203, 7.066, 8.73], [7.114, 10.615, 11.516], [4.982, 8.408, 13.886], [13.408, 14.062, 12.34], [2.265, 1.024, 11.722], [13.401, 13.436, 9.811], [5.301, 2.993, 6.412], [9.313, 4.937, 3.366], [9.237, 13.103, 9.911]], "S": [[2.759, 10.706, 3.627], [4.972, 0.915, 9.41], [8.585, 10.142, 2.763], [10.471, 4.295, 5.168], [2.062, 11.612, 10.496], [10.289, 3.326, 9.427], [0.163, 9.208, 8.735], [11.123, 14.146, 9.206]], "Se": [[7.257, 9.454, 6.072], [1.876, 3.201, 5.347], [7.868, 12.328, 8.149], [3.218, 13.725, 13.567], [13.138, 12.254, 2.672], [8.462, 2.875, 2.622], [6.836, 4.2, 10.536], [9.343, 3.447, 13.152], [4.95, 5.322, 6.76], [10.544, 11.424, 5.363], [12.509, 11.304, 10.593], [10.625, 8.046, 4.91], [8.173, 0.757, 10.93], [9.284, 11.568, 11.711], [13.586, 5.6, 4.202], [5.302, 8.343, 2.036], [9.511, 13.675, 2.234], [5.643, 12.438, 1.877], [14.252, 9.156, 5.506], [8.249, 6.217, 7.705], [3.626, 9.3, 7.033], [9.991, 6.686, 11.065], [12.151, 2.601, 1.573], [10.366, 6.155, 1.636], [2.542, 6.205, 13.834], [1.372, 6.017, 7.522], [2.407, 3.239, 1.604], [10.447, 9.422, 8.446], [5.459, 12.207, 11.045], [1.665, 2.445, 8.732], [5.731, 1.317, 1.023], [11.406, 10.024, 0.202], [3.967, 2.805, 12.316], [0.514, 5.226, 10.618], [0.349, 1.835, 13.176], [3.211, 10.063, 13.901], [1.251, 12.435, 6.832], [0.297, 12.361, 13.638], [3.279, 7.84, 10.443], [7.225, 9.539, 13.679], [5.515, 2.48, 4.103], [5.121, 12.745, 5.864], [11.519, 0.919, 4.8], [7.368, 6.161, 4.002], [2.863, 6.84, 3.859], [5.785, 5.098, 0.611], [12.219, 6.107, 7.91], [12.957, 5.243, 13.468], [6.874, 8.857, 9.92], [11.349, 13.94, 13.58], [2.475, 0.019, 3.804], [0.211, 8.529, 1.688], [14.184, 8.653, 12.471], [7.505, 2.375, 7.087]]}}, "structure_relaxed_by_dft": {"cubic_cell_side_angstrom": 14.254, "positions_angstrom": {"Ge": [[3.585, 1.608, 7.783], [6.853, 2.139, 9.367], [4.739, 5.875, 12.833], [3.024, 13.905, 6.295], [8.451, 7.423, 5.618], [0.607, 7.713, 3.856], [11.09, 4.35, 0.258], [12.438, 12.064, 0.285], [3.032, 2.408, 3.699], [2.156, 8.292, 8.476], [1.532, 7.019, 11.904], [5.853, 13.94, 13.699], [2.001, 10.539, 5.687], [9.191, 4.5, 10.938], [3.463, 11.578, 12.333], [0.326, 10.234, 10.778], [10.426, 1.588, 2.767], [6.992, 10.196, 1.361], [12.343, 9.569, 2.475], [3.926, 12.823, 3.361], [8.114, 10.017, 8.126], [11.177, 13.032, 3.79], [4.445, 2.988, 0.412], [13.312, 3.458, 11.766], [11.728, 6.165, 5.572], [8.156, 11.584, 4.308], [10.67, 1.666, 11.053], [2.862, 5.557, 5.765], [2.659, 4.625, 9.491], [10.163, 7.137, 8.696], [7.121, 10.512, 11.428], [4.981, 8.192, 13.952], [13.481, 14.116, 12.309], [2.509, 0.917, 11.739], [13.352, 13.445, 9.758], [5.193, 2.999, 6.48], [9.308, 4.934, 3.384], [9.149, 13.103, 9.893]], "S": [[2.719, 10.82, 3.634], [4.947, 0.931, 9.476], [8.828, 10.126, 2.596], [10.503, 4.334, 5.182], [2.108, 11.58, 10.528], [10.297, 3.3, 9.451], [0.178, 9.229, 8.784], [11.049, 14.121, 9.213]], "Se": [[7.192, 9.478, 5.949], [1.826, 3.453, 5.439], [7.765, 12.386, 8.111], [3.301, 13.57, 13.673], [13.131, 12.167, 2.656], [8.435, 2.847, 2.724], [6.828, 4.262, 10.503], [9.283, 3.489, 13.128], [4.964, 5.361, 6.845], [10.439, 11.505, 5.36], [12.522, 11.324, 10.622], [10.579, 8.075, 4.803], [8.074, 0.75, 10.966], [9.246, 11.549, 11.676], [13.597, 5.713, 4.226], [5.52, 8.481, 2.041], [9.527, 13.676, 2.191], [6.125, 12.336, 1.464], [14.222, 9.269, 5.539], [8.235, 6.254, 7.672], [3.654, 9.405, 7.059], [9.963, 6.733, 11.037], [12.121, 2.622, 1.501], [10.321, 6.149, 1.611], [2.443, 6.114, 13.848], [1.413, 6.133, 7.586], [2.361, 3.243, 1.612], [10.397, 9.491, 8.367], [5.445, 12.117, 11.085], [1.644, 2.463, 8.838], [5.612, 1.223, 1.404], [11.475, 9.967, 0.124], [4.189, 2.646, 12.338], [0.436, 5.269, 10.581], [0.508, 1.838, 13.133], [3.278, 9.942, 13.968], [1.255, 12.434, 6.953], [0.322, 12.385, 13.63], [3.316, 7.851, 10.501], [7.346, 9.131, 13.386], [5.345, 2.436, 4.178], [5.017, 12.869, 5.672], [11.641, 0.924, 4.702], [7.338, 6.118, 4.009], [2.905, 7.028, 3.927], [5.745, 4.94, 0.629], [12.193, 6.203, 7.906], [12.947, 5.242, 13.435], [6.834, 8.848, 9.749], [11.385, 13.933, 13.539], [1.924, 0.329, 4.209], [0.228, 8.552, 1.716], [14.178, 8.656, 12.473], [7.433, 2.391, 7.096]]}}, "run_times": ["melt and quench on a learned NEP in LAMMPS, and an anneal on PET-MAD-S 1.6, 6 runs (100 atoms): 837 to 1,227 s each on 4 vCPUs (AMD EPYC, Intel Xeon).", "r²SCAN+rVV10 relaxation in VASP, 6 runs (100 atoms): 450 to 1,430 s each on 16 vCPUs (AMD EPYC, Intel Xeon).", "r²SCAN response to a field in VASP, 4 runs (100 atoms): 1,295 to 2,685 s each on 16 vCPUs (AMD EPYC, Intel Xeon).", "r²SCAN+rVV10 force constants in VASP, 4 runs (100 atoms): 472 to 784 s each on 16 vCPUs (AMD EPYC).", "r²SCAN+rVV10 elastic constants in VASP, 6 runs (100 atoms): 725 to 1,179 s each on 16 vCPUs (AMD EPYC, Intel Xeon).", "HSE06 levels in VASP, 4 runs (100 atoms): 153 to 198 s each on 16 vCPUs (AMD EPYC, Intel Xeon).", "r²SCAN optical spectrum in VASP, 4 runs (100 atoms): 460 to 906 s each on 16 vCPUs (AMD EPYC, Intel Xeon)."]}